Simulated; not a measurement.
{"material": "amorphous Sn₇₉Al₂₁ oxide", "family": "amorphous oxide semiconductors", "design": {"base": "Sn", "second": "Al", "second_percent": 21, "third": null, "third_percent": 0, "fourth": null, "fourth_percent": 0}, "nominal_atomic_percent": {"Al": 7.25, "O": 65.46, "Sn": 27.29}, "method": "One cell of this glass, which learned potentials quenched from the melt and DFT then relaxed. One cell's values scatter about the glass's. Springs kept the hot anions from pairing. So fast a quench leaves more disorder than a real glass has, and the composition may really crystallise or unmix. VASP then calculated the cells in r²SCAN+rVV10 at one k-point, without spin. A cell counts as relaxed if no force is over 0.15 eV/Å. A learned potential proposes how the ions follow a strain or a field, and directions in which it slides are pinned. That can leave one cell's modulus a fifth too high. The moduli are Voigt's averages, an upper bound. Neighbours are counted within 1.32 times the cation's usual distance to its three nearest anions, and their means are over the cations. The mean bond length averages each kind of bond's median. The formation energy is from the elements' crystals and molecules, whose runs had their own cutoff and k-meshes, with no correction. The electrons' responses are plain r²SCAN's. The spectrum is of independent electrons on a finer mesh, with the empty bands raised by HSE06's shift. Tauc's line is fitted where α is 30,000 to 200,000 per cm, and no gap is given where it ends well below the cells' lowest transitions. The index is at 633 nm, from ε∞ in a finite field, with that spectrum's dispersion.", "check_against_measurements": {"summary": "Against measurements on dense films and bulk glasses of oxides and oxynitrides, this method's mean error, and its root-mean-square error in a change, were: density 1% low and 5% (45 cases); Young's modulus 18% low and 21% (29 cases); index 1% high and 3% (34 cases); dielectric constant κ 3% low and 37% (76 cases); Tauc gap 13% low and 23% (31 cases, and 1 with no value). Over amorphous materials of all sorts, they were 1% high and 2% for 50 bond lengths, and 1% high and 13% for 53 coordination numbers. No formation energy or thermal conductivity was compared.", "properties": {"density": {"bar": "met", "least_change_taken_as_resolved": "12%"}, "Young's modulus": {"bar": "missed, with an error in a change of 21% (23% among films), against a bar of 11% and 64% for predicting no change", "least_change_taken_as_resolved": "26%"}, "refractive index": {"bar": "missed, with an error in a change of 4.1% among films, against a bar of 3.5% and 19% for predicting no change", "least_change_taken_as_resolved": "7%"}, "dielectric constant κ": {"bar": "missed, with an error in a change of 37% (45% among films), against a bar of 15% and 90% for predicting no change", "least_change_taken_as_resolved": "57%"}, "mean bond length": {"bar": "missed, with an error in a change of 2.7% among films, against a bar of 2% and 22% for predicting no change", "least_change_taken_as_resolved": "4%"}, "mean coordination number": {"bar": "missed, with an error in a change of 13% (15% among films), against a bar of 10% and 69% for predicting no change", "least_change_taken_as_resolved": "17%"}}}, "atoms_in_the_cell": {"Al": 8, "O": 66, "Sn": 27}, "density_g_per_cm3": 5.911, "youngs_modulus_gpa": 141.75, "mean_coordination": 5.714, "mean_bond_length_angstrom": 2.036, "formation_energy_ev_per_atom": -1.993, "bulk_modulus_gpa": 116.494, "shear_modulus_gpa": 54.637, "failures": [], "structure_from_the_learned_potential": {"cubic_cell_side_angstrom": 10.803, "positions_angstrom": {"Al": [[2.467, 5.459, 3.862], [2.914, 0.71, 0.056], [7.247, 1.265, 9.942], [5.138, 8.22, 6.526], [6.779, 4.839, 9.15], [6.978, 7.555, 8.409], [3.831, 3.79, 10.521], [8.174, 10.156, 1.603]], "O": [[2.78, 2.432, 10.019], [8.298, 5.628, 5.409], [6.632, 10.54, 2.696], [2.669, 0.101, 9.056], [8.091, 6.015, 8.347], [7.604, 8.384, 1.894], [2.794, 4.502, 0.992], [5.561, 2.759, 2.34], [2.176, 0.861, 6.054], [5.904, 9.015, 7.967], [9.871, 5.93, 1.647], [1.999, 10.172, 0.901], [1.731, 3.519, 7.301], [4.604, 0.045, 0.519], [8.49, 8.527, 7.839], [0.219, 9.583, 9.126], [0.475, 2.042, 3.366], [4.853, 0.736, 6.8], [4.208, 5.01, 3.628], [3.539, 9.163, 6.929], [9.169, 0.295, 2.664], [5.627, 1.201, 9.114], [2.043, 5.915, 5.498], [0.346, 2.739, 0.772], [10.356, 3.766, 5.426], [5.673, 6.395, 8.898], [3.173, 1.771, 1.585], [2.46, 6.803, 7.957], [4.323, 3.472, 6.263], [4.919, 6.809, 0.489], [6.492, 3.983, 4.643], [8.558, 8.681, 4.648], [0.186, 1.486, 8.981], [2.459, 8.753, 4.684], [4.496, 6.455, 6.348], [6.813, 7.379, 6.526], [3.324, 10.579, 3.257], [5.358, 9.333, 5.142], [7.507, 2.793, 8.861], [6.825, 5.625, 1.999], [4.21, 8.837, 9.836], [2.058, 7.304, 10.729], [6.256, 4.383, 7.461], [2.547, 3.302, 4.224], [7.845, 2.32, 6.264], [5.602, 3.872, 10.491], [2.942, 6.834, 2.743], [3.475, 4.842, 9.123], [8.444, 0.483, 8.806], [9.91, 7.411, 10.164], [8.523, 3.377, 2.816], [6.011, 6.955, 4.103], [10.59, 6.749, 7.001], [7.325, 8.006, 10.19], [0.776, 8.056, 2.001], [4.888, 1.269, 4.355], [9.613, 9.749, 0.517], [10.051, 3.866, 8.405], [7.157, 10.435, 0.076], [10.5, 1.232, 6.514], [1.116, 4.911, 2.853], [7.987, 2.083, 0.608], [4.852, 8.607, 2.283], [0.683, 5.118, 10.026], [7.939, 4.958, 10.596], [0.539, 9.329, 6.547]], "Sn": [[4.978, 6.465, 2.441], [5.674, 8.941, 0.423], [8.301, 6.707, 0.815], [8.908, 7.486, 6.146], [1.047, 3.245, 9.305], [7.005, 3.753, 1.258], [9.713, 1.976, 1.964], [4.521, 10.378, 8.443], [9.222, 2.121, 7.819], [3.696, 10.554, 5.273], [4.9, 0.792, 2.36], [8.525, 3.7, 4.802], [5.971, 2.38, 7.339], [1.028, 0.07, 7.71], [0.677, 8.895, 0.144], [1.805, 3.066, 2.197], [1.746, 7.814, 6.354], [10.021, 5.87, 8.78], [3.769, 6.846, 9.603], [6.252, 5.618, 5.775], [2.56, 8.837, 2.656], [8.975, 9.457, 9.461], [1.011, 6.008, 1.155], [4.667, 3.2, 4.263], [0.995, 2.425, 5.41], [6.754, 8.813, 3.808], [3.122, 4.986, 7.067]]}}, "structure_relaxed_by_dft": {"cubic_cell_side_angstrom": 10.794, "positions_angstrom": {"Al": [[2.491, 5.615, 3.84], [2.895, 0.69, 0.084], [7.232, 1.271, 9.927], [5.14, 8.212, 6.527], [6.762, 4.831, 9.149], [6.956, 7.537, 8.434], [3.838, 3.778, 10.492], [8.238, 10.155, 1.614]], "O": [[2.787, 2.403, 10.038], [8.308, 5.625, 5.423], [6.725, 10.601, 2.704], [2.637, 0.089, 9.059], [8.064, 6.002, 8.34], [7.903, 8.389, 1.983], [2.803, 4.488, 0.967], [5.555, 2.764, 2.303], [2.17, 0.83, 6.032], [5.889, 9.017, 7.992], [9.847, 5.765, 1.639], [1.936, 10.147, 0.931], [1.728, 3.502, 7.288], [4.595, 0.017, 0.504], [8.47, 8.502, 7.879], [0.208, 9.538, 9.086], [0.482, 2.064, 3.35], [4.853, 0.731, 6.786], [4.165, 5.024, 3.561], [3.522, 9.145, 6.906], [9.269, 0.303, 2.648], [5.604, 1.204, 9.108], [2.031, 5.954, 5.491], [0.376, 2.779, 0.761], [10.347, 3.76, 5.408], [5.651, 6.387, 8.917], [3.149, 1.7, 1.644], [2.428, 6.791, 7.969], [4.31, 3.474, 6.238], [4.803, 6.798, 0.508], [6.473, 3.984, 4.622], [8.537, 8.732, 4.721], [0.169, 1.468, 8.979], [2.254, 8.827, 4.721], [4.48, 6.447, 6.34], [6.798, 7.369, 6.564], [3.484, 10.38, 3.218], [5.357, 9.294, 5.122], [7.492, 2.799, 8.847], [6.824, 5.645, 1.976], [4.15, 8.816, 9.81], [2.012, 7.282, 10.726], [6.236, 4.387, 7.456], [2.561, 3.255, 4.223], [7.821, 2.326, 6.237], [5.605, 3.873, 10.468], [3.015, 7.022, 2.817], [3.467, 4.807, 9.087], [8.411, 0.495, 8.759], [9.894, 7.373, 10.204], [8.506, 3.368, 2.808], [6.061, 6.913, 4.132], [10.564, 6.733, 7.022], [7.304, 7.974, 10.226], [0.638, 8.001, 1.981], [4.846, 1.272, 4.321], [9.652, 9.829, 0.472], [10.041, 3.851, 8.38], [7.182, 10.416, 0.062], [10.485, 1.234, 6.495], [1.194, 4.974, 2.848], [7.987, 2.081, 0.592], [5.252, 8.551, 2.264], [0.695, 5.105, 9.977], [7.945, 4.959, 10.58], [0.44, 9.309, 6.574]], "Sn": [[5.01, 6.503, 2.452], [5.663, 8.932, 0.343], [8.327, 6.704, 0.863], [8.888, 7.496, 6.169], [1.051, 3.218, 9.3], [7.013, 3.763, 1.243], [9.728, 2.003, 1.941], [4.488, 10.378, 8.436], [9.198, 2.126, 7.789], [3.721, 10.542, 5.257], [4.956, 0.771, 2.341], [8.513, 3.713, 4.79], [5.955, 2.386, 7.321], [1.005, 0.066, 7.69], [0.65, 8.857, 0.106], [1.844, 3.088, 2.215], [1.686, 7.819, 6.402], [9.982, 5.839, 8.785], [3.731, 6.816, 9.603], [6.252, 5.617, 5.778], [2.277, 8.898, 2.733], [8.945, 9.491, 9.456], [0.955, 5.952, 1.099], [4.65, 3.214, 4.227], [1.002, 2.421, 5.392], [6.787, 8.803, 3.762], [3.108, 4.981, 7.043]]}}, "run_times": ["melt and quench on the learned potential PET-MAD-S 1.6, 2 runs (101 to 104 atoms): 5,962 to 11,098 s each on 4 vCPUs (AMD EPYC).", "r²SCAN+rVV10 relaxation in VASP, 6 runs (96 to 104 atoms): 336 to 816 s each on 16 vCPUs (AMD EPYC, Intel Xeon).", "r²SCAN response to a field in VASP, 4 runs (96 to 101 atoms): 1,099 to 2,989 s each on 16 vCPUs (AMD EPYC, Intel Xeon).", "r²SCAN+rVV10 force constants in VASP, 4 runs (96 to 101 atoms): 605 to 1,065 s each on 16 vCPUs (AMD EPYC, Intel Xeon).", "r²SCAN+rVV10 elastic constants in VASP, 6 runs (96 to 104 atoms): 935 to 1,551 s each on 16 vCPUs (AMD EPYC).", "HSE06 levels in VASP, 4 runs (96 to 101 atoms): 199 to 306 s each on 16 vCPUs (AMD EPYC).", "r²SCAN optical spectrum in VASP, 4 runs (96 to 101 atoms): 1,275 to 2,561 s each on 16 vCPUs (AMD EPYC, Intel Xeon).", "melt and quench on the learned potential PET-MAD-S 1.6 (with VASP's single points, to correct its pressure), 4 runs (96 to 101 atoms): 2,734 to 4,156 s each on 16 vCPUs (AMD EPYC, Intel Xeon)."]}